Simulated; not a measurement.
{"formula": "TiMoN", "space_group": "P4/nmm", "property": "plasma frequency and Fermi velocity", "method": {"name": "r²SCAN", "program": "The DFT code and BoltzTraP2 26.3.1", "known_error": "In our tests on 28 metals, its plasma frequencies missed the measured ones by 13% in the median and were mostly too high, most of all in the magnets Fe and FeSn, at 1.7 and 2.6 times the measured."}, "notes": ["BoltzTraP2 interpolated the bands from 654 irreducible k-points. The sums over the Fermi surface are at 300 K, without spin–orbit coupling. The plasma frequency is Drude's, unscreened. All electrons are taken to have one mean free path λ, which isn't calculated. Correlations that make electrons heavier are left out."], "values": {"plasma_frequency_eV": 4.84, "rms_fermi_velocity_1e5_m_per_s": 4.52, "resistivity_times_mean_free_path_1e-16_ohm_m2": 10.4, "lowest_plasma_frequency_eV": 4.73, "highest_plasma_frequency_eV": 5.06, "resistivity_times_mean_free_path_along_best_axis_1e-16_ohm_m2": 9.06, "resistivity_times_mean_free_path_along_worst_axis_1e-16_ohm_m2": 11.2}, "structure": {"origin_choice": 2, "cell": {"a": 3.053, "c": 7.589}, "sites": [["Ti", "2c", 0.25, 0.25, 0.1416], ["Mo", "2c", 0.25, 0.25, 0.5929], ["N", "2c", 0.25, 0.25, 0.8705]], "relaxed_in": "r²SCAN", "starting_structure": "a calculated one from the Alexandria database"}, "ground_state": {"method": "r²SCAN", "program": "dft", "energy_above_hull_meV_per_atom": 116, "magnetic_order": "none"}, "notes_on_the_results": {"notes": ["The plasma frequency is 4.73 eV in the ab plane and 5.06 along c, with a root mean square of 4.84. On their own k-mesh, these sums have 0.52 states per eV and atom at the Fermi level.", "The resistivity times λ is 11.2 × 10⁻¹⁶ Ω m² in the ab plane and 9.06 along c, with a harmonic mean of 10.4."]}, "run_times": {"this_property": ["r²SCAN single point with band energies, 4 runs (6 atoms, 600 k-points): from 9 s (bands at 105 k-points) to 9 s (bands at 320 k-points) on 4 vCPUs (AMD EPYC), summing to 36 s.", "r²SCAN single point with band energies (6 atoms, 600 k-points, bands at 654 k-points): 7 s on 16 vCPUs (AMD EPYC).", "BoltzTraP2, band interpolation and Boltzmann transport, 3 runs (6 atoms, 6 bands): from 9 s (105 irreducible k-points) to 10 s (252 irreducible k-points) on 4 vCPUs (AMD EPYC), summing to 28 s.", "Together these used 6.1 vCPU-minutes."]}}